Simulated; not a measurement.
{"material": "amorphous Ni₇₁P₂₃Si₆", "nominal_atomic_percent": {"Ni": 71.0, "P": 23.0, "Si": 6.0}, "how_its_cells_were_made": "The learned potential PET-MAD-S 1.6 cooled 6 melts of about 100 atoms (starting temperature 1500 to 1800 K) at 17 to 20 K/ps, with its pressure corrected to DFT's, to 45% of their starting temperature, and then to 300 K in a few ps. VASP, in r²SCAN at one k-point, with collinear spin from a ferromagnetic start, then relaxed each glass's atoms and volume at 0 K. So fast a quench leaves more disorder than a real glass has, and the composition may really crystallise or unmix.", "cell": "Number 1 of 6. One cell's values scatter about the glass's.", "atoms_in_the_cell": {"Ni": 69, "P": 22, "Si": 6}, "structure": {"method": "A learned potential's quench, relaxed in r²SCAN by VASP.", "cubic_cell_side_angstrom": 10.232, "positions_angstrom": {"Ni": [[10.1, 5.02, 1.58], [7.51, 6.66, 9.95], [7.35, 2.64, 2.5], [4.61, 5.29, 5.46], [9.3, 8.77, 7.44], [1.48, 4.49, 8.32], [4.42, 8.24, 7.72], [6.08, 5.97, 2.22], [3.48, 9.47, 5.73], [5.09, 10.17, 9.4], [0.75, 3.08, 0.02], [6.83, 9.57, 7.27], [9.53, 0.86, 0.02], [9.47, 8.42, 2.62], [8.2, 4.85, 3.34], [1.03, 8.99, 9.21], [0.64, 3.14, 6.33], [0.65, 6.9, 7.59], [9.13, 2.68, 4.42], [9.74, 5.49, 9.47], [8.33, 0.85, 5.93], [0.97, 9.64, 1.42], [7.71, 3.55, 6.39], [0.59, 7.19, 0.85], [5.28, 2.81, 5.92], [7.0, 8.3, 1.62], [3.13, 1.66, 2.28], [5.02, 7.48, 10.1], [6.66, 1.68, 7.76], [1.71, 7.62, 5.13], [5.06, 3.62, 1.69], [6.89, 0.93, 0.77], [9.62, 9.19, 4.95], [7.93, 9.19, 9.58], [3.52, 3.07, 4.37], [9.37, 2.55, 8.45], [5.37, 8.57, 4.06], [3.48, 6.91, 3.52], [7.65, 4.3, 8.79], [2.87, 6.14, 6.91], [5.95, 4.06, 3.92], [3.69, 5.67, 1.11], [2.66, 0.65, 0.09], [2.39, 1.5, 5.97], [7.28, 0.09, 3.28], [3.21, 3.14, 0.04], [5.35, 1.67, 3.25], [3.91, 4.71, 8.59], [5.94, 2.87, 9.8], [2.93, 8.1, 1.28], [2.03, 5.0, 4.63], [4.05, 2.28, 8.02], [2.79, 0.1, 7.99], [7.64, 4.53, 0.99], [9.46, 5.05, 5.43], [0.36, 0.69, 7.34], [7.96, 7.24, 4.19], [5.78, 0.45, 5.31], [6.26, 7.44, 6.08], [9.77, 0.65, 3.01], [0.12, 6.46, 3.62], [4.92, 9.93, 1.91], [8.3, 6.34, 7.29], [2.54, 6.73, 9.28], [9.57, 2.77, 1.91], [1.71, 10.03, 3.97], [5.83, 5.9, 7.92], [2.1, 4.04, 2.18], [1.27, 2.33, 3.76]], "P": [[7.34, 9.12, 5.12], [8.19, 2.67, 0.12], [4.9, 7.78, 2.07], [8.54, 0.54, 8.18], [7.02, 2.2, 4.62], [1.12, 1.55, 1.55], [9.54, 7.62, 9.32], [3.95, 4.81, 3.18], [1.66, 5.14, 0.26], [8.5, 9.88, 1.47], [5.78, 3.75, 7.77], [4.69, 1.55, 0.74], [9.58, 4.51, 7.52], [9.76, 7.18, 5.7], [3.22, 8.83, 9.53], [3.68, 0.8, 4.23], [6.51, 7.85, 8.44], [1.47, 8.07, 2.91], [4.07, 7.39, 5.6], [0.22, 4.25, 3.57], [0.21, 1.07, 5.18], [4.82, 0.4, 7.23]], "Si": [[7.03, 5.48, 5.31], [1.42, 8.97, 6.86], [5.64, 5.15, 10.2], [8.46, 6.56, 1.88], [1.77, 2.15, 8.43], [2.92, 3.82, 6.52]]}}, "density": {"method": "The volume that VASP's r²SCAN gave after the learned potential's quench.", "known_error": "Against 31 measured amorphous metals it was 3% high on average, and its root-mean-square error in a change was 9%.", "g_per_cm3": 7.59}}